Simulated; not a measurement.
{"formula": "LaIn", "space_group": "P4/mmm", "property": "electric field gradients and quadrupole couplings", "method": {"name": "r²SCAN", "program": "dft", "known_error": "In our tests on 74 crystals, 83 quadrupole couplings of various elements lay typically 10% from the measured ones, and within 25% four times in five, though small ones can be far off."}, "notes": ["The gradients are for atoms at rest. Vzz is the tensor's principal value of largest size. A coupling is the size of eQVzz/h, for the isotope's tabulated quadrupole moment Q (Stone, IAEA, INDC(NDS)-0833, 2021).", "Spin–orbit coupling is left out, which can move the gradients at and beside In. In our tests it moved some heavy elements' by next to nothing, and Bi's in Bi₂Se₃ by over half."], "caution": "Some of these results are doubtful; see the notes after them.", "structure": {"cell": {"a": 3.688, "c": 4.506}, "sites": [["La", "1a", 0, 0, 0], ["In", "1d", 0.5, 0.5, 0.5]], "relaxed_in": "r²SCAN", "starting_structure": "a calculated one from the Alexandria database"}, "values": {"sites": {"La": {"Vzz_1e21_V_per_m2": -5.35, "asymmetry": 0.0, "isotope": "139La", "quadrupole_coupling_size_MHz": 26.7, "highest_NQR_line_MHz": 5.71}, "In": {"Vzz_1e21_V_per_m2": -11.0, "asymmetry": 0.0, "Vzz_axis": "along c", "isotope": "115In", "quadrupole_coupling_size_MHz": 205, "highest_NQR_line_MHz": 34.2}}}, "ground_state": {"method": "r²SCAN", "program": "dft", "energy_above_hull_meV_per_atom": 21, "magnetic_order": "none"}, "notes_on_the_results": {"notes": ["By Löwdin's projections, In's p orbital along the axis of Vzz holds 0.82 electrons, and the two across it 0.67 each on average. These counts move charge from anions to cations, so they compare only between sites with like neighbours, and to about 0.03 electron. In our tests an imbalance of under 0.2 electron followed the gradient poorly.", "At La, a coarser mesh of k-points may change the gradient by up to a quarter, or by 0.04 × 10²¹ V/m² where it is small.", "The remaining notes are on the crystal's structure and ground state.", "The crystal lies 21 meV per atom above another structure of this formula, one from our own calculations in space group I4/mmm."]}, "run_times": {"this_property": ["r²SCAN single point with electric field gradients, 2 runs (2 atoms): 14 s (6,144 k-points) and 31 s (16,200 k-points) on 4 vCPUs (AMD EPYC).", "r²SCAN single point (2 atoms, 3,240 k-points): 10 s on 4 vCPUs (AMD EPYC).", "Together these used 3.7 vCPU-minutes."]}}